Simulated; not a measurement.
{"formula": "Ba2SmCu3O7", "space_group": "Pmmm", "property": "surface energy and work function", "of": {"face": "(1 0 0)", "terminations": ["Cu3O5, with Ba2SmO2 at 1.92 Å beneath it as cut", "Ba2SmO2, with Cu3O5 at 1.92 Å beneath it as cut"]}, "method": {"name": "r²SCAN on a slab", "program": "our DFT code", "known_error": "In our r²SCAN tests on four faces of Fe and Ni, work functions were 0.25 to 1.0 eV too low, and Fe's mean surface energy matched measurement; other magnets' are untested."}, "notes": ["The slab was started in the crystal's magnetic order, and no other was tried at the face.", "The surface stress is rough: in our test on one face of a metal, it went from 0.8 to 1.9 N/m with the mesh and the thickness.", "The moments are sizes, for each element's outermost atoms, however deep those lie. Each is within a sphere whose radius is about 0.4 of its atom's shortest bond, so a change in that bond at the face changes the value by that alone.", "The cut breaks 17.6 Ba–O (2.75 to 2.96 Å), 4.4 Cu–O (1.94 Å) and 4.4 Sm–O (2.43 Å) bonds per nm², for the two new faces together.", "The slab's two sides differ, so its energy and stress are their means, and any pair of numbers is in the order of the terminations.", "The slab is bare and stoichiometric. A learned potential (PET-OMat) chose its cut and starting positions, from which r²SCAN relaxed it, with its middle held. A reconstruction may have been missed, and no other thickness was tried.", "The remaining notes are on the crystal's structure and ground state.", "Sm is calculated as trivalent, with its 4f electrons held in the core, so their moment and levels are left out. Its PAW file is pslibrary's, regenerated with an added f projector that was set by agreement with VASP.", "Without a U, r²SCAN can turn an insulating oxide or halide with moments into a metal.", "r²SCAN can give a metal moments that are too large, or that the real one lacks, and can choose the wrong order."], "values": {"mean_surface_energy_J_per_m2": 1.39, "work_function_eV": [6.28, 1.42], "mean_tensile_surface_stress_averaged_over_directions_N_per_m": 1.5, "outer_atoms_move_out_from_slab_middle_A": [{"Cu": {"least": -0.03, "greatest": 0.09}, "O": {"least": -0.27, "greatest": -0.04}}, {"Ba": -0.18, "Sm": -0.1, "O": 0.14}], "moment_within_spheres_of_topmost_atoms_μB": [{"Cu": {"least": 0.03, "greatest": 0.53}}, {"Cu": 0.45}], "their_moment_within_spheres_in_the_crystal_μB": [{"Cu": {"least": 0.02, "greatest": 0.42}}, {"Cu": {"least": 0.02, "greatest": 0.42}}]}, "structure": {"cell": {"a": 3.85, "b": 3.886, "c": 11.681}, "sites": [["Ba", "2q", 0, 0, 0.3191], ["Sm", "1a", 0, 0, 0], ["Cu", "1h", 0.5, 0.5, 0.5], ["Cu", "2t", 0.5, 0.5, 0.1494], ["O", "1d", 0.5, 0, 0.5], ["O", "2r", 0, 0.5, 0.1271], ["O", "2s", 0.5, 0, 0.1269], ["O", "2t", 0.5, 0.5, 0.342]], "relaxed_in": "r²SCAN", "starting_structure": "a measured one from the Crystallography Open Database", "slab": {"atoms": 78, "thickness_A": 11.5, "surface_cell": {"a": 7.77, "b": 12.31, "gamma": 108.4}}}, "ground_state": {"method": "r²SCAN", "program": "our DFT code", "energy_above_hull_meV_per_atom": 3, "magnetic_order_without_4f_moments": "antiferromagnetic"}, "run_times": {"this_property": ["The learned potential PET-OMat, first guess at the structure, which DFT may not use (26 atoms): 10 s on 4 vCPUs (AMD EPYC).", "The learned potential PET-OMat, screening and relaxations of candidate slabs, 4 runs: from 41 s (at most 96 atoms, 1 face) to 2.9 min (at most 140 atoms, 6 faces) on 16 vCPUs, summing to 7.2 min.", "Our DFT code, r²SCAN relaxation in a fixed cell, 4 runs (spin-polarised, cell with vacuum): from 54 s (26 atoms, 49 k-points, 4 steps) to 7.9 min (78 atoms, 15 k-points, 6 steps) on 16 vCPUs, summing to 15 min.", "Our DFT code, r²SCAN single point, 6 runs (spin-polarised): from 78 s (26 atoms, 100 k-points, cell with vacuum) to 5.2 min (78 atoms, 64 k-points, cell with vacuum) on 16 vCPUs, summing to 18 min.", "Our DFT code, r²SCAN single point with band energies (78 atoms, 64 k-points, bands at 15 k-points, spin-polarised, cell with vacuum): 8.3 min on 16 vCPUs (Intel Xeon).", "Together these used 13 vCPU-hours.", "These runs were for 3 cuts of its faces together."]}}